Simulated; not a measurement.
{"formula": "C5H4AgN2O6Re", "space_group": "P2_1/c", "property": "one free layer's structure and bands, and the energy to peel it off the crystal", "method": {"name": "r²SCAN+rVV10, with HSE06 for the gap that is marked so", "program": "dft", "known_error": "In our tests its exfoliation energies lay within the wide scatter of measurements for three crystals and 35% under the one measurement for a fourth, the gaps of 11 monolayers were on average a fifth narrower than tunnelling spectra give on a substrate (which itself narrows them), and the ionisation energies of three dichalcogenides were within 0.15 eV of the usual values on a substrate, so that with the narrow gaps their affinities came out 0.4 to 0.6 eV too large, while wide-gap BN's ionisation energy was 1.5 eV too small. Those tests were all without HSE06."}, "notes": ["Energies are for each Å² that the layer has in the crystal.", "The layers touch through hydrogen atoms and may be held by hydrogen bonds, which hold none of the crystals in our tests.", "The layer's other figures leave out spin–orbit coupling.", "The shortest contact between the crystal's layers is O–H.", "The layer was relaxed with about 14 Å of vacuum between its images, keeping its symmetry, and wasn't tested for distortions or unstable vibrations.", "The space group and the ground state are the bulk crystal's, as are the sizes of the errors in the later notes, though their warnings about the method hold for the layer too.", "The remaining notes are on the crystal's structure and ground state.", "r²SCAN+rVV10 puts Cu's and Ag's filled d levels too high, so such a compound's gap is typically 0.6 to 1.1 eV too narrow, and can close."], "caution": "Some of these results are doubtful; see the notes after them.", "structure": {"free_layer": {"layer_group_in_its_standard_setting": "p11a", "cell": {"a": 5.072, "b": 13.166, "gamma": 89.64}, "columns": ["element", "x", "y", "height_Å"], "atoms": [["Ag", 0.9601, 0.8028, -0.179], ["Ag", 0.4601, 0.3028, 0.179], ["Re", 0.9319, 0.2891, -2.345], ["Re", 0.4319, 0.7891, 2.345], ["C", 0.4215, 0.9172, -1.903], ["C", 0.6398, 0.6144, -1.016], ["C", 0.3174, 0.9897, -0.885], ["C", 0.5156, 0.523, -0.747], ["C", 0.439, 0.0822, -0.643], ["C", 0.939, 0.5822, 0.643], ["C", 0.0156, 0.023, 0.747], ["C", 0.8174, 0.4897, 0.885], ["C", 0.1398, 0.1144, 1.016], ["C", 0.9215, 0.4172, 1.903], ["O", 0.0305, 0.3355, -3.856], ["O", 0.6331, 0.9539, -2.526], ["O", 0.5909, 0.2989, -2.207], ["O", 0.0163, 0.1624, -2.168], ["O", 0.3278, 0.8346, -2.133], ["O", 0.0684, 0.3601, -1.036], ["O", 0.5685, 0.8601, 1.036], ["O", 0.8278, 0.3346, 2.133], ["O", 0.5163, 0.6624, 2.168], ["O", 0.0909, 0.7989, 2.207], ["O", 0.1331, 0.454, 2.526], ["O", 0.5305, 0.8355, 3.856], ["N", 0.8519, 0.6439, -0.326], ["N", 0.105, 0.9608, -0.202], ["N", 0.605, 0.4608, 0.202], ["N", 0.3519, 0.1439, 0.326], ["H", 0.6927, 0.9038, -3.169], ["H", 0.5673, 0.6647, -1.792], ["H", 0.3456, 0.4976, -1.31], ["H", 0.6075, 0.1062, -1.227], ["H", 0.1075, 0.6062, 1.227], ["H", 0.8456, 0.9976, 1.31], ["H", 0.0673, 0.1647, 1.792], ["H", 0.1927, 0.4038, 3.169]], "relaxed_in": "r²SCAN+rVV10"}, "bulk_crystal": {"cell": {"a": 5.795, "b": 11.776, "c": 14.517, "beta": 110.69}, "sites": [["Ag", "4e", 0.1725, 0.2432, 0.2018], ["Re", "4e", 0.3307, 0.5468, 0.8027], ["C", "4e", 0.0247, 0.7037, 0.028], ["C", "4e", 0.0287, 0.7019, 0.1245], ["C", "4e", 0.3225, 0.1908, 0.9218], ["C", "4e", 0.3264, 0.1896, 0.0179], ["C", "4e", 0.4743, 0.6314, 0.4012], ["O", "4e", 0.0654, 0.0199, 0.2233], ["O", "4e", 0.2455, 0.6489, 0.8702], ["O", "4e", 0.3023, 0.5864, 0.4295], ["O", "4e", 0.4753, 0.6273, 0.3175], ["O", "4e", 0.483, 0.5508, 0.1172], ["O", "4e", 0.4875, 0.6144, 0.7369], ["N", "4e", 0.1441, 0.2448, 0.8505], ["N", "4e", 0.152, 0.242, 0.0429], ["H", "4e", 0.1658, 0.6609, 0.0082], ["H", "4e", 0.1732, 0.6575, 0.1817], ["H", "4e", 0.1675, 0.5553, 0.3702], ["H", "4e", 0.4619, 0.1479, 0.901]], "relaxed_in": "r²SCAN+rVV10", "starting_structure": "a measured one from the Crystallography Open Database"}}, "values": {"exfoliation_energy_meV_per_Å2": null, "exfoliation_energy_without_relaxing_the_layer_meV_per_Å2": 37.9, "layer_band_gap_eV": null, "layer_spacing_in_the_crystal_Å": 5.89, "shortest_contact_between_layers_Å": 1.6}, "ground_state": {"method": "r²SCAN+rVV10", "program": "dft", "energy_above_hull_meV_per_atom": 213, "magnetic_order": "none"}, "notes_on_the_results": {"notes": ["The state of the free layer is in doubt, since its cell was still changing at our limit on its steps. So the relaxed layer's figures are unreliable, and none is given as a value. Its structure is given as its runs left it.", "The layer changes its shape when it's freed, with atoms moving by up to 1.5 Å.", "Where the edges lie is less sure than the gap, since other valleys may come close.", "In HSE06, by the DFT code, at the same positions and without spin–orbit coupling, the layer's gap is 2.79 eV, direct or nearly so. The crystal's gap in HSE06 is 2.82 eV.", "In the DFT code's r²SCAN+rVV10, the layer's gap is 1.63 eV with spin–orbit coupling and 1.64 eV without."]}, "run_times": {"this_property": ["r²SCAN+rVV10 single point, 13 runs: from 12 s (38 atoms, 6 k-points, cell with vacuum) to 34 s (76 atoms, 24 k-points) on 16 vCPUs, summing to 5.1 min.", "r²SCAN+rVV10 relaxation in a fixed cell, 14 runs: from 27 s (38 atoms, 8 k-points, cell with vacuum, 9 steps) to 2.1 min (38 atoms, 8 k-points, cell with vacuum, 28 steps) on 16 vCPUs, summing to 13 min.", "r²SCAN+rVV10 single point with band energies, 4 runs (38 atoms, cell with vacuum): from 26 s (8 k-points, bands at 10 k-points) to 92 s (10 k-points, bands at 32 k-points) on 16 vCPUs (AMD EPYC), summing to 3.2 min.", "HSE06 single point with band energies, 2 runs: 52 s (76 atoms, 6 k-points, bands at 1 k-point) and 93 s (38 atoms, 4 k-points, bands at 2 k-points, cell with vacuum) on 32 vCPUs (Intel Xeon).", "r²SCAN+rVV10+SOC single point with band energies (38 atoms, 6 k-points, bands at 13 k-points, cell with vacuum): 91 s on 16 vCPUs (Intel Xeon).", "Together these used 7.4 vCPU-hours."]}}